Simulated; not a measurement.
{"formula": "Sc3ZrSb4", "space_group": "Cmmm", "property": "surface energy and work function", "of": {"face": "(1 1 0)", "termination": "half a plane of Sc, with 2 Sb at 1.68 Å beneath it as cut"}, "method": {"name": "r²SCAN+rVV10 on a slab", "program": "dft", "known_error": "In our r²SCAN tests, work functions were 0.2 eV too low on average and up to 0.7 (37 faces of 16 crystals), and five elements' mean surface energies within 21% of measurement; compounds' are untested."}, "notes": ["The surface stress is rough: in our test on one face of a metal, it went from 0.8 to 1.9 N/m with the mesh and the thickness.", "The cut leaves half of one plane on each side, and a face that ends in a whole plane can have very different values.", "The cut breaks 20.3 Sc–Sb (2.92 Å) bonds per nm², for the two new faces together.", "The slab is bare and stoichiometric. A learned potential (PET-OMat) chose its cut and starting positions, from which r²SCAN+rVV10 relaxed it. A reconstruction may have been missed, and no other thickness was tried.", "The values leave out spin–orbit coupling."], "structure": {"cell": {"a": 8.275, "b": 11.688, "c": 4.126}, "sites": [["Sc", "2a", 0, 0, 0], ["Sc", "4f", 0.25, 0.25, 0.5], ["Zr", "2b", 0.5, 0, 0], ["Sb", "4h", 0.2491, 0, 0.5], ["Sb", "4i", 0, 0.2495, 0]], "relaxed_in": "r²SCAN+rVV10", "starting_structure": "a calculated one from the Alexandria database", "slab": {"atoms": 32, "thickness_A": 13.5, "surface_cell": {"a": 7.16, "b": 8.25, "gamma": 90.0}}}, "values": {"surface_energy_J_per_m2": 1.49, "work_function_eV": 2.46, "tensile_surface_stress_averaged_over_directions_N_per_m": -0.7, "outer_atoms_move_out_from_slab_middle_A": {"Sc": -0.64}}, "ground_state": {"method": "r²SCAN+rVV10", "program": "dft", "energy_above_hull_meV_per_atom": 18, "magnetic_order": "none"}, "run_times": {"this_property": ["The learned potential PET-OMat, first guess at the structure, which DFT may not use (8 atoms): 6 s on 4 vCPUs (AMD EPYC).", "The learned potential PET-OMat, screening and relaxations of candidate slabs, 3 runs (at most 112 atoms): from 23 s (1 face) to 1.9 min (13 faces) on 16 vCPUs, summing to 2.8 min.", "r²SCAN+rVV10 relaxation in a fixed cell, 3 runs (cell with vacuum): from 22 s (32 atoms, 25 k-points, 4 steps) to 55 s (24 atoms, 45 k-points, 4 steps) on 16 vCPUs, summing to 2.0 min.", "r²SCAN+rVV10 single point, 6 runs: from 15 s (8 atoms, 1,127 k-points) to 87 s (32 atoms, 56 k-points, cell with vacuum) on 16 vCPUs, summing to 4.7 min.", "Together these used 2.5 vCPU-hours.", "These runs were for 3 cuts of its faces together."]}}